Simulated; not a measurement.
{"series": "Selective deposition: a molecule's loss from a layer of PhSH [benzenethiol] on bare Cu(111), by each co-reactant", "what_changes": "the co-reactant", "about": "These values are gathered from the members' own records, and the series may have further members that aren't given here. A pair of members is compared in the methods that have both. The methods disagree on it if two put it in opposite orders, each by more than any stated margin, and it's otherwise too close to tell if one is within that margin. Signs are counted likewise. A percentage is null where the mean size is within the margin. Agreement between methods doesn't show that they're right.", "quantities": [{"quantity": "the energy of the fastest reaction's top, from the reactants, in eV", "methods_and_checks": ["Each member is the first loss from one small, full layer, of a molecule from its better-held half (or of the nearest pairs, for a disulfide). A molecule's going back as it came is left out of the losses by heat. Which sorts were searched depends on what lies near those molecules, such as a proton of the face's, so a difference between members may be their packings' doing. A lower path, or another reaction altogether, may exist. Plane-wave PAW DFT on slabs in the DFT code. Learned potentials proposed the structures, r²SCAN+rVV10 converged them, and any other method is a single point on those. Energies have no zero-point terms. The fastest of the searched reactions is taken for each member, by transition-state theory at 250 °C and 10 Pa, so its sort can change along the series. No rate can exceed the gas's collisions with a site. A star marks what is bound to the surface, and an amorphous face is one small patch, whose sites may not be typical. A product can fall back until its by-product leaves, or until a further step uses it up, which is assumed to take a second. An H atom that splits off an arriving molecule on a metal is assumed not to return. This method's transition states missed our check against measurements: r²SCAN+rVV10 put 18 of 19, mostly of small molecules on silicon and metals, lower against the gas than experiments do, and was off by 0.38 eV on average (76% of their mean size, or 3.7 decades in a rate at 250 °C), and rev-vdW-DF2 by 0.30 eV (59%). A second check judged r²SCAN+rVV10's mean errors by pass marks that we fixed beforehand. Its measurements are mostly of small molecules, and its desorptions mostly of weakly bound ones, near 200 K. The 55 free-energy barriers to desorption from metals were 22% off, mostly too high, which passes, but is no better than guessing one value for all (rev-vdW-DF2 was 30% off, mostly too low, and misses). Without Au and Ag r²SCAN+rVV10's error is 32%, which would miss. The 31 on bare oxides and graphite were 18% off, which passes (rev-vdW-DF2 was 29% off, and misses). The 20 prefactors of desorption were 1.5 decades off, mostly too high, which only just passes, but is no better than guessing one value for all. The 16 free-energy barriers to a first reaction on metals were 26% off, mostly too low, which misses (rev-vdW-DF2 was 26% off, mostly too low, and misses). The 14 free-energy barriers to a layer's decomposition on metals were 51% off, mostly too high, which misses, and is no better than guessing one value for all (rev-vdW-DF2 was 50% off, and misses). The worst was four times too high, in a perfect layer that left its fragments no free site, and 3 more layers gave no value. The 10 chances that a precursor reacts at a collision were 4.2 decades off, too high in 8, which misses, and is no better than guessing one value for all (rev-vdW-DF2 was 4.0 decades off, too high in 8, and misses). About half of those references are our estimates from the dose that saturates a face, whereas the calculation is for its best site. The 12 chances that H₂ or CH₄ reacts at a collision with a metal were 1.6 decades off, too high in 12, which passes (rev-vdW-DF2 was 1.0 decades off, too high in 10, and passes). The 43 full layers' densities were 27% off, which misses. On metals the outcome was right for 42 of 43 molecules that react on heating, and 18 of 27 that leave whole, which misses. Another 5 of its slowest cases hadn't ended. No rate was checked for a precursor of Mo, Ru or Hf, on a native oxide, or for any precursor on a layer. These are calculated steps on ideal slabs, and no forecast of whether or where a film grows, even where the methods agree. A rule that we built on such steps called 22 of 50 published cases of selective deposition rightly (44%), where always saying “no selectivity” gets 25."], "members": [{"member": "H₂ [hydrogen]", "note": "C₆H₅S* + H₂ → PhSH + H*. In r²SCAN+rVV10 its products lie 0.35 eV above that top, which can matter more to its rate. Its cell is the wider one. The layer is crowded, in that its weakest molecule gains 0.5 eV less than a lone one in r²SCAN+rVV10. Any one molecule's loss can relieve that, so a fast loss may only thin the layer.", "r²SCAN+rVV10": 0.96, "rev-vdW-DF2": 0.99, "optB88-vdW": 1.05}, {"member": "H₂O [water]", "note": "C₆H₅S* + H₂O → PhSH + OH*. In r²SCAN+rVV10 its products lie 0.30 eV above that top, which can matter more to its rate. Its cell is the wider one. The face has rearranged under the bound molecule, in that 3 of its Cu–S bonds parted. The binding includes that, and no barrier to it was searched for. The layer is crowded, in that its weakest molecule gains 0.5 eV less than a lone one in r²SCAN+rVV10. Any one molecule's loss can relieve that, so a fast loss may only thin the layer.", "r²SCAN+rVV10": 0.69, "rev-vdW-DF2": 0.76, "optB88-vdW": 0.69}], "agreement": {"margin": 0.03, "all methods": {"on_each_member's_sign": {"agree": 2, "disagree": 0}, "on_each_pair's_order": {"agree": 1, "disagree": 0}}, "rev-vdW-DF2 against r²SCAN+rVV10": {"on_each_member's_sign": {"agree": 2, "disagree": 0}, "on_each_pair's_order": {"agree": 1, "disagree": 0}, "mean_difference": 0.05, "mean_absolute_difference_as_percent_of_the_mean_size": 6.1, "mean_absolute_difference_in_changes_between_members_as_percent_of_their_mean_size": 14.8}, "optB88-vdW against r²SCAN+rVV10": {"on_each_member's_sign": {"agree": 2, "disagree": 0}, "on_each_pair's_order": {"agree": 1, "disagree": 0}, "mean_difference": 0.045, "mean_absolute_difference_as_percent_of_the_mean_size": 5.5, "mean_absolute_difference_in_changes_between_members_as_percent_of_their_mean_size": 33.3}}}, {"quantity": "the fastest reaction's effective free-energy barrier G at 250 °C and 10 Pa, in eV, such that its rate for a site is (kT/h) exp(−G/kT)", "methods_and_checks": ["Each member is the first loss from one small, full layer, of a molecule from its better-held half (or of the nearest pairs, for a disulfide). A molecule's going back as it came is left out of the losses by heat. Which sorts were searched depends on what lies near those molecules, such as a proton of the face's, so a difference between members may be their packings' doing. A lower path, or another reaction altogether, may exist. Plane-wave PAW DFT on slabs in the DFT code. Learned potentials proposed the structures, r²SCAN+rVV10 converged them, and any other method is a single point on those. Energies have no zero-point terms. The fastest of the searched reactions is taken for each member, by transition-state theory at 250 °C and 10 Pa, so its sort can change along the series. No rate can exceed the gas's collisions with a site. A star marks what is bound to the surface, and an amorphous face is one small patch, whose sites may not be typical. A product can fall back until its by-product leaves, or until a further step uses it up, which is assumed to take a second. An H atom that splits off an arriving molecule on a metal is assumed not to return. This method's transition states missed our check against measurements: r²SCAN+rVV10 put 18 of 19, mostly of small molecules on silicon and metals, lower against the gas than experiments do, and was off by 0.38 eV on average (76% of their mean size, or 3.7 decades in a rate at 250 °C), and rev-vdW-DF2 by 0.30 eV (59%). A second check judged r²SCAN+rVV10's mean errors by pass marks that we fixed beforehand. Its measurements are mostly of small molecules, and its desorptions mostly of weakly bound ones, near 200 K. The 55 free-energy barriers to desorption from metals were 22% off, mostly too high, which passes, but is no better than guessing one value for all (rev-vdW-DF2 was 30% off, mostly too low, and misses). Without Au and Ag r²SCAN+rVV10's error is 32%, which would miss. The 31 on bare oxides and graphite were 18% off, which passes (rev-vdW-DF2 was 29% off, and misses). The 20 prefactors of desorption were 1.5 decades off, mostly too high, which only just passes, but is no better than guessing one value for all. The 16 free-energy barriers to a first reaction on metals were 26% off, mostly too low, which misses (rev-vdW-DF2 was 26% off, mostly too low, and misses). The 14 free-energy barriers to a layer's decomposition on metals were 51% off, mostly too high, which misses, and is no better than guessing one value for all (rev-vdW-DF2 was 50% off, and misses). The worst was four times too high, in a perfect layer that left its fragments no free site, and 3 more layers gave no value. The 10 chances that a precursor reacts at a collision were 4.2 decades off, too high in 8, which misses, and is no better than guessing one value for all (rev-vdW-DF2 was 4.0 decades off, too high in 8, and misses). About half of those references are our estimates from the dose that saturates a face, whereas the calculation is for its best site. The 12 chances that H₂ or CH₄ reacts at a collision with a metal were 1.6 decades off, too high in 12, which passes (rev-vdW-DF2 was 1.0 decades off, too high in 10, and passes). The 43 full layers' densities were 27% off, which misses. On metals the outcome was right for 42 of 43 molecules that react on heating, and 18 of 27 that leave whole, which misses. Another 5 of its slowest cases hadn't ended. No rate was checked for a precursor of Mo, Ru or Hf, on a native oxide, or for any precursor on a layer. These are calculated steps on ideal slabs, and no forecast of whether or where a film grows, even where the methods agree. A rule that we built on such steps called 22 of 50 published cases of selective deposition rightly (44%), where always saying “no selectivity” gets 25."], "members": [{"member": "H₂ [hydrogen]", "note": "C₆H₅S* + H₂ → PhSH + H*. In r²SCAN+rVV10 its products lie 0.35 eV above that top, which can matter more to its rate. In r²SCAN+rVV10 that rate is 10^-5.6 s⁻¹. Its cell is the wider one. The layer is crowded, in that its weakest molecule gains 0.5 eV less than a lone one in r²SCAN+rVV10. Any one molecule's loss can relieve that, so a fast loss may only thin the layer.", "r²SCAN+rVV10": 1.93, "rev-vdW-DF2": 1.97, "optB88-vdW": 2.03}, {"member": "H₂O [water]", "note": "C₆H₅S* + H₂O → PhSH + OH*. In r²SCAN+rVV10 its products lie 0.30 eV above that top, which can matter more to its rate. In r²SCAN+rVV10 that rate is 10^-4.4 s⁻¹. Its cell is the wider one. The face has rearranged under the bound molecule, in that 3 of its Cu–S bonds parted. The binding includes that, and no barrier to it was searched for. The layer is crowded, in that its weakest molecule gains 0.5 eV less than a lone one in r²SCAN+rVV10. Any one molecule's loss can relieve that, so a fast loss may only thin the layer.", "r²SCAN+rVV10": 1.82, "rev-vdW-DF2": 1.89, "optB88-vdW": 1.82}], "agreement": {"margin": 0.05, "all methods": {"on_each_member's_sign": {"agree": 2, "disagree": 0}, "on_each_pair's_order": {"agree": 1, "disagree": 0}}, "rev-vdW-DF2 against r²SCAN+rVV10": {"on_each_member's_sign": {"agree": 2, "disagree": 0}, "on_each_pair's_order": {"agree": 1, "disagree": 0}, "mean_difference": 0.055, "mean_absolute_difference_as_percent_of_the_mean_size": 2.9, "mean_absolute_difference_in_changes_between_members_as_percent_of_their_mean_size": 27.3}, "optB88-vdW against r²SCAN+rVV10": {"on_each_member's_sign": {"agree": 2, "disagree": 0}, "on_each_pair's_order": {"agree": 1, "disagree": 0}, "mean_difference": 0.05, "mean_absolute_difference_as_percent_of_the_mean_size": 2.7, "mean_absolute_difference_in_changes_between_members_as_percent_of_their_mean_size": 90.9}}}]}